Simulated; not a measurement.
{"material": "Ca3Ni4Ga4", "space_group": "I-43m (217)", "method": "Plane-wave PAW DFT in our DFT code, on a perfect, fully ordered crystal, which may really be disordered, or stable only at another pressure or temperature. The main method, r²SCAN, relaxed it at 0 K within its space group, and searched its primitive cell for a lower electronic or magnetic state. Its Fermi surface is in r²SCAN, PBEsol, LAK (the meta-GGA of Lebeda, Aschebrock and Kümmel), HSE06 and r²SCAN with spin–orbit coupling, all from that structure and any moments, with no further search. Spin–orbit coupling is left out unless it's named. The interpolated bands were cut into sheets at a row of energies, for a thermal mean at 295 K, and Chambers's formula was summed over the electrons' semiclassical orbits on them, without magnetic breakdown. Except in any section on phonons, the scattering isn't calculated. Every state is assumed to have either the same mean free path λ or the same relaxation time, whose size then cancels from the weak-field Hall coefficient. In r²SCAN with spin–orbit coupling the sheets are the program's coarser ones, since the run with the usual ones failed. The Hall tensors for assumed scattering in r²SCAN with spin–orbit coupling, at 295 K, and any bands' parts of them, come instead from further runs, in which our own code summed the weak-field limit of Chambers's formula over the sheets' triangles, with no orbits. Those sheets were cut at the usual accuracy.", "definitions": "The Hall tensor R is that of E = (R B) × J, and is negative for electrons. Its mean is a third of its trace. The Hall density is 1/|eR|, from that mean, and counts the carriers only for a single round pocket. ρλ is the resistivity times an equal path, and its mean is that of the mean conductivity. The Hall mobility is the size of the mean R over the mean resistivity, so in an anisotropic metal it mixes directions. It's left out where the anisotropy is extreme, or puts it above the mobility for every choice of axes. The ballistic conductance is per area of the named plane. x lies along a, y in the plane of a and b, and z at right angles to both.", "tests": "Our tests, as shares of a Hall tensor's largest component (or of 0.5e-10 m³/C, if that is more), for assumed scattering: in the main method, finer meshes and sheets moved about 4,000 metals' tensors at 0 K by a median 0.3%, about one in 100 by over 10%, and the worst by 56%. Our own sum over the triangles stands in for the orbits where the usual sheets failed, where ρλ differs over tenfold between directions, or where the tensors at 0 and 295 K lie very far apart. In PBEsol, VASP with BoltzTraP2 repeated 131 cells of up to 8 atoms within a median 2.5% for equal paths and 5% for equal times, though a tenth were over about 20% off, and the worst 73%. The finer settings moved the mean transverse magnetoresistance at 100 T nm by a median 0.3% of itself and up to 20%, where it's over 0.001%. HSE06's k-mesh is twice as coarse as the others', and neither it nor the phonons' meshes were tested.", "lab_check": "Our Hall coefficients missed their lab check, which was fixed beforehand for equal paths. In 15 nonmagnetic compounds at room temperature, two of them silicides and none an aluminide, the main method's differed from the measured ones by a median 59%, with one sign wrong, and 5 of 14 elements' signs were wrong too. For equal times the compounds' differed by 57%, with no sign wrong. With the phonons' own scattering they differed by 39%, with no sign wrong, in the 14 that gave a value. Most of the measurements are of films or were read off figures, and three doubtful ones were left out. Other studies of three of our worst misses, which we looked for only afterwards, differ from those used by up to tenfold and lie nearer to ours, so these figures may overstate our errors up to twofold.", "doubts": ["Some of these results are doubtful; see the notes after them."], "with_the_phonons'_scattering": "Its phonons weren't calculated, so its stability is unchecked too.", "Hall_coefficient_at_295_K_for_assumed_scattering_1e-10_m3_C": {"r²SCAN": {"equal_mean_free_paths": -3.64, "equal_relaxation_times": -2.87}, "PBEsol": {"equal_mean_free_paths": -3.82, "equal_relaxation_times": -3.22}, "LAK": {"equal_mean_free_paths": -3.28, "equal_relaxation_times": -2.76}, "HSE06": {"equal_mean_free_paths": -3.48, "equal_relaxation_times": -1.67}, "r²SCAN with spin–orbit coupling": {"equal_mean_free_paths": -3.21, "equal_relaxation_times": -2.59}}, "its_mean_for_equal_paths": {"sign": "All 5 methods with a value have it negative, though they share that assumption.", "range_across_methods_1e-10_m3_C": 0.61, "as_percent_of_their_mean_size": 17.0}, "from_that_mean": {"r²SCAN": {"sign": "as of electrons", "Hall_density_1e22_per_cm3": 1.71, "Hall_density_per_atom": 0.306, "Hall_mobility_for_each_nm_of_path_cm2_V_s": 1.58}, "PBEsol": {"sign": "as of electrons", "Hall_density_1e22_per_cm3": 1.63, "Hall_density_per_atom": 0.292, "Hall_mobility_for_each_nm_of_path_cm2_V_s": 1.69}, "LAK": {"sign": "as of electrons", "Hall_density_1e22_per_cm3": 1.9, "Hall_density_per_atom": 0.341, "Hall_mobility_for_each_nm_of_path_cm2_V_s": 1.46}, "HSE06": {"sign": "as of electrons", "Hall_density_1e22_per_cm3": 1.79, "Hall_density_per_atom": 0.321, "Hall_mobility_for_each_nm_of_path_cm2_V_s": 1.52}, "r²SCAN with spin–orbit coupling": {"sign": "as of electrons", "Hall_density_1e22_per_cm3": 1.94, "Hall_density_per_atom": 0.348, "Hall_mobility_for_each_nm_of_path_cm2_V_s": 1.38}}, "by_band_in_r²SCAN_for_equal_paths": {"about": "The bands near the Fermi level, upwards in energy, but for those with next to no part. Two that a screw axis sticks together on a face of the zone count as one.", "bands": [{"percent_of_the_conductivity": 0.0, "part_of_the_mean_Hall_coefficient_1e-10_m3_C": 0.008}, {"percent_of_the_conductivity": 49.4, "part_of_the_mean_Hall_coefficient_1e-10_m3_C": 8.34}, {"percent_of_the_conductivity": 50.6, "part_of_the_mean_Hall_coefficient_1e-10_m3_C": -12.0}]}, "magnetoresistance": {"about": "The rise of the resistivity in a field, in % and to no finer than 0.001, for equal paths. It depends only on the field times the path. A mean is over fields and currents along x, y and z. These values have no lab check.", "transverse_mean": {"r²SCAN": {"100 T nm": 2.9, "1000 T nm": 86.0}, "PBEsol": {"100 T nm": 2.9, "1000 T nm": 86.0}, "LAK": {"100 T nm": 2.8, "1000 T nm": 83.0}, "HSE06": {"100 T nm": 2.9, "1000 T nm": 93.0}, "r²SCAN with spin–orbit coupling": {"100 T nm": 2.7, "1000 T nm": 85.0}}, "longitudinal_mean": {"r²SCAN": {"100 T nm": 1.5, "1000 T nm": 22.0}, "PBEsol": {"100 T nm": 1.5, "1000 T nm": 22.0}, "LAK": {"100 T nm": 1.4, "1000 T nm": 21.0}, "HSE06": {"100 T nm": 1.5, "1000 T nm": 23.0}, "r²SCAN with spin–orbit coupling": {"100 T nm": 1.3, "1000 T nm": 21.0}}}, "Fermi_surface": {"r²SCAN": {"rho_lambda_1e-16_ohm_m2": 23.0, "mean_speed_1e5_m_s": 3.96, "ballistic_conductance_1e15_S_m2": {"(001)": 0.303, "(110)": 0.326, "(111)": 0.34}}, "PBEsol": {"rho_lambda_1e-16_ohm_m2": 22.6, "mean_speed_1e5_m_s": 3.81, "ballistic_conductance_1e15_S_m2": {"(001)": 0.31, "(110)": 0.332, "(111)": 0.347}}, "LAK": {"rho_lambda_1e-16_ohm_m2": 22.4, "mean_speed_1e5_m_s": 3.85, "ballistic_conductance_1e15_S_m2": {"(001)": 0.313, "(110)": 0.335, "(111)": 0.35}}, "HSE06": {"rho_lambda_1e-16_ohm_m2": 22.9, "mean_speed_1e5_m_s": 5.27, "ballistic_conductance_1e15_S_m2": {"(001)": 0.308, "(110)": 0.328, "(111)": 0.341}}, "r²SCAN with spin–orbit coupling": {"rho_lambda_1e-16_ohm_m2": 23.3, "mean_speed_1e5_m_s": 3.89, "ballistic_conductance_1e15_S_m2": {"(001)": 0.3, "(110)": 0.322, "(111)": 0.336}}}, "at_0_K": {"Hall_coefficient_1e-10_m3_C": {"r²SCAN": {"equal_mean_free_paths": -4.91, "equal_relaxation_times": -3.14}}, "largest_change_of_a_component_with_finer_meshes_and_sheets_in_r²SCAN": {"equal_mean_free_paths": {"1e-10_m3_C": 0.014, "percent_of_the_largest_component": 0.3}, "equal_relaxation_times": {"1e-10_m3_C": 0.022, "percent_of_the_largest_component": 0.7}}}, "copper_calculated_likewise": {"Hall_coefficient_at_295_K_1e-10_m3_C": {"with_the_phonons'_scattering": {"r²SCAN": -0.399, "PBEsol": -0.389, "RPBE": -0.477}, "equal_mean_free_paths": {"r²SCAN": -0.357, "PBEsol": -0.358, "LAK": -0.35, "HSE06": -0.375}, "equal_relaxation_times": {"r²SCAN": -0.452, "PBEsol": -0.453, "LAK": -0.444, "HSE06": -0.472}}, "transverse_magnetoresistance_at_100_T_nm_percent": {"r²SCAN": 0.027, "PBEsol": 0.027, "LAK": 0.027, "HSE06": 0.028}}, "structure_in_r²SCAN": {"conventional_cell": {"lengths_A": [7.3267, 7.3267, 7.3267], "angles_deg": [90.0, 90.0, 90.0]}, "primitive_vectors_A": [[-3.6634, 3.6634, 3.6634], [3.6634, -3.6634, 3.6634], [3.6634, 3.6634, -3.6634]], "fractional_sites": [["Ca", 0.0, 0.5, 0.5], ["Ca", 0.5, 0.0, 0.5], ["Ca", 0.5, 0.5, 0.0], ["Ni", 0.2451, 0.2451, 0.2451], ["Ni", 0.0, 0.0, 0.7549], ["Ni", 0.0, 0.7549, 0.0], ["Ni", 0.7549, 0.0, 0.0], ["Ga", 0.6106, 0.6106, 0.6106], ["Ga", 0.0, 0.0, 0.3894], ["Ga", 0.0, 0.3894, 0.0], ["Ga", 0.3894, 0.0, 0.0]]}, "notes_on_the_results": {"doubts": ["In HSE06 the program warned of a possible lower state, with a gap or unpaired spins, though true metals can get that warning too. None was searched for.", "In r²SCAN its bands' parts of the mean Hall coefficient for equal paths nearly cancel, so unequal scattering could change even its sign."]}, "run_times": ["r²SCAN relaxation of the crystal, with a search for lower electronic states, in our DFT code (11 atoms): 143 s on 32 vCPUs (Intel Xeon).", "r²SCAN Fermi sheets at 295 K, with their orbits in a magnetic field, in our DFT code (11 atoms): 184 s on 16 vCPUs (Intel Xeon).", "r²SCAN Fermi sheets at 0 K, with their orbits in a magnetic field, in our DFT code, 2 runs (11 atoms): 29 to 82 s each on 16 vCPUs (Intel Xeon).", "PBEsol Fermi sheets at 295 K, with their orbits in a magnetic field, in our DFT code (11 atoms): 467 s on 16 vCPUs (Intel Xeon).", "LAK Fermi sheets at 295 K, with their orbits in a magnetic field, in our DFT code (11 atoms): 103 s on 16 vCPUs (AMD EPYC).", "HSE06 Fermi sheets at 295 K, with their orbits in a magnetic field, in our DFT code (11 atoms): 286 s on 16 vCPUs (Intel Xeon).", "r²SCAN with spin–orbit coupling Fermi sheets at 295 K, with their orbits in a magnetic field, in our DFT code, in which at least one calculation stopped for want of memory: 95 s on 16 vCPUs (AMD EPYC).", "r²SCAN with spin–orbit coupling Fermi sheets at 295 K, with their orbits in a magnetic field, in our DFT code (11 atoms): 168 s on 16 vCPUs (Intel Xeon).", "r²SCAN with spin–orbit coupling Fermi sheets at 295 K, for the sum over their triangles, in our DFT code, 2 runs (11 atoms): 395 to 569 s each on 16 vCPUs (Intel Xeon)."]}